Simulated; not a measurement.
{"formula": "K3Sr3OsO8", "space_group": "R-3m", "property": "band gap", "method": {"name": "HSE06, without phonons or spin–orbit coupling", "program": "dft", "known_error": "In our one test on a magnet of a 4d or 5d metal HSE06's gap was about 2 eV wider than the measured one, and in 44 magnetic insulators of 3d metals it missed by 0.7 eV on average."}, "notes": ["The least direct gap is taken within one spin.", "HSE06's band edges were sought on its k-mesh, at points where the ground state's bands lie at or near their edges, and where its own levels pointed to a narrower gap. So a place that symmetry doesn't fix is usually taken from those bands, and is only rough.", "HSE06 with spin–orbit coupling isn't set up here for magnets.", "Spin–orbit coupling, which is left out, may change this gap.", "An atomic sphere holds only a third to three quarters of a 4d or 5d ion's spin.", "Coordinates of k are in the reciprocal axes of the conventional cell.", "The remaining notes are on the crystal's structure and ground state.", "Without a U, r²SCAN can turn an insulating oxide or halide with moments into a metal.", "The magnetic orders were compared without spin–orbit coupling, which is strong on Os, and can change which is lowest.", "r²SCAN can give a metal moments that are too large, or that the real one lacks, and can choose the wrong order."], "caution": "Some of these results are doubtful; see the notes after them.", "values": {"band_gap_eV": 1.21, "gap_type": "indirect", "valence_top_at": "near k = (0.33, 0.33, 0.44)", "conduction_bottom_at": "Γ", "least_direct_gap_eV": 1.32, "least_direct_gap_at": "Γ", "band_gap_with_spin_orbit_eV": null, "sizes_of_the_largest_moments_within_atomic_spheres_μB": {"Os": 0.45}}, "structure": {"cell": {"a": 7.138, "c": 18.541}, "sites": [["K", "9d", 0.5, 0, 0.5], ["Sr", "9e", 0.5, 0, 0], ["Os", "3a", 0, 0, 0], ["O", "6c", 0, 0, 0.2655], ["O", "18h", 0.1278, 0.8722, 0.0576]], "relaxed_in": "r²SCAN", "starting_structure": "a calculated one from the Alexandria database"}, "ground_state": {"method": "r²SCAN", "program": "dft", "energy_above_hull_meV_per_atom": 69, "band_gap_eV": 0.0, "band_gap_with_spin_orbit_eV": 0.0, "magnetic_order": "ferromagnetic", "kind_of_order_is_decided_in_this_method": false}, "notes_on_the_results": {"notes": ["Both edges belong to the majority spin.", "HSE06 can hold up moments and open a false gap in a compound of a 4d or 5d metal that is really a metal, as many ruthenates and molybdates are.", "The structure was relaxed as a metal's, since r²SCAN leaves it no gap.", "The remaining notes are on the crystal's structure and ground state.", "The magnetic order is undecided, since the lowest states are too close to rank with confidence.", "The Os ions lie on a symmetry axis and, by a rough count from the net moment, may have their d level partly filled. Uniform strains that split it led to no clearly lower state, but no run started from a Jahn–Teller distortion that alternates from ion to ion. So r²SCAN could have missed a gap that needs such a distortion, or an order of the orbitals or charges.", "Spin–orbit coupling takes the ground state's density of states at the Fermi level from 0.16 to 0.27 per eV per atom."]}, "run_times": {"this_property": ["HSE06 single point with band energies, 2 runs (15 atoms, 4×4×4 k-mesh, spin-polarised): 81 s (bands at 2 k-points) and 81 s (bands at 3 k-points) on 16 vCPUs (Intel Xeon)."]}}